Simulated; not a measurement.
{"formula": "Ca2AlTiO6", "space_group": "C2/m", "property": "magnetic moments under pressure", "method": {"name": "r²SCAN, from cells of slightly less and more volume with the shape and atoms relaxed, at 0 K", "program": "dft", "known_error": "In our tests of r²SCAN on three strongly magnetic metals, the net moment's fall with pressure was within 12% of the measured one in two of them, but three times too small in YFe₂, and in 29 crystals whose d ln m/d ln V was 1 or more, another meta-GGA found no magnetic order in half, and typically differed by a factor of two in the rest."}, "notes": ["The remaining notes are on the crystal's structure and ground state.", "r²SCAN can give a metal moments that are too large, or that the real one lacks, and can choose the wrong order."], "caution": "Some of these results are doubtful; see the notes after them.", "structure": {"cell": {"a": 9.235, "b": 5.338, "c": 5.355, "beta": 125.32}, "sites": [["Ca", "4i", 0.2507, 0, 0.7551], ["Al", "2a", 0, 0, 0], ["Ti", "2d", 0, 0.5, 0.5], ["O", "4i", 0.2462, 0, 0.3046], ["O", "8j", 0.0303, 0.2462, 0.7845]], "relaxed_in": "r²SCAN", "starting_structure": "a calculated one from the Alexandria database"}, "values": {"log_moment_slope_with_log_volume": 0.35, "hydrostatic_bulk_modulus_GPa": 181}, "ground_state": {"method": "r²SCAN", "program": "dft", "energy_above_hull_meV_per_atom": 81, "magnetic_order": "ferromagnetic"}, "notes_on_the_results": {"notes": ["With 2% less and more volume (steps of 0.02 in ln V), and the shape and atoms relaxed, in the same magnetic order, the pressure changes by +3.77 and −3.47 GPa, which is a bulk modulus of 181 GPa. Each 1% of volume changes a by 0.34%, b by 0.35% and c by 0.29%, and the angles too.", "The integral of the spin density's size, which is 0.12 μB per atom, changes by −0.71% when squeezed and by +0.71% when stretched, so d ln m/d ln V is 0.35. The net moment changes by −0.001 and +0.001 μB per formula unit.", "Its elastic constants didn't settle whether the structure is mechanically stable, and these results are for it with its symmetry kept.", "The remaining notes are on the crystal's structure and ground state.", "The crystal's carriers and moments are those of holes in its anions' p bands. A functional without exact exchange spreads such holes too far, and so can a hybrid on the same symmetric structure. A real crystal would probably trap them, on single anions or in bonds between two, and not be a magnetic metal."]}, "run_times": {"this_property": ["r²SCAN relaxation in a fixed cell, 7 runs (10 atoms, 9×9×9 k-mesh, spin-polarised): from 13 s (1 step) to 33 s (4 steps) on 16 vCPUs, summing to 2.7 min."]}}